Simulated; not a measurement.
{"formula": "Cu2GaAlS4", "space_group": "I-4", "property": "surface energy and band edges", "of": {"face": "(1 0 2)", "terminations": ["Cu2GaAlS4, with Cu2GaAlS4 at 1.87 Å beneath it as cut", "Cu2GaAlS4, with Cu2GaAlS4 at 1.87 Å beneath it as cut"]}, "method": {"name": "r²SCAN on a slab, with HSE06 for the band edges that are marked so", "program": "dft", "known_error": "In our tests on ten faces, ionisation energies were on average 0.4 eV off in HSE06 and 0.8 in r²SCAN, and up to 1.1 and 1.7 too low (MgO), and seven faces' affinities 0.3 and 0.4 eV off on average, and up to 0.9 and 1.2; the surface energy is untested."}, "notes": ["The band edges are the crystal's own, and leave out the face's states in the gap, which either side may hold.", "The cut breaks 5.0 Cu–S (2.30 Å), 2.5 Al–S (2.27 Å) and 2.5 Ga–S (2.29 Å) bonds per nm², for the two new faces together.", "The slab's two sides end in the same planes, but their atoms may lie differently, so its energy and stress are their means, and any pair of numbers has one for each.", "The slab is bare and stoichiometric. A learned potential (PET-OMat) chose its cut and starting positions, from which r²SCAN relaxed it, with its middle held. A reconstruction may have been missed.", "The remaining notes are on the crystal's structure and ground state.", "r²SCAN puts Cu's and Ag's filled d levels too high, so such a compound's gap is typically 0.6 to 1.1 eV too narrow, and can close."], "values": {"mean_surface_energy_J_per_m2": 0.66, "ionisation_energy_eV": [5.46, 5.49], "electron_affinity_eV": [3.75, 3.78], "ionisation_energy_hse06_eV": [6.16, 6.19], "electron_affinity_hse06_eV": [3.55, 3.58], "filled_surface_states_above_valence_top_eV": 0.29, "empty_surface_states_below_conduction_bottom_eV": 0.25, "mean_tensile_surface_stress_averaged_over_directions_N_per_m": 0.3, "outer_atoms_move_out_from_slab_middle_A": [{"S": {"least": 0.01, "greatest": 0.38}, "Cu": -0.48, "Ga": -0.64, "Al": -0.5}, {"S": {"least": -0.02, "greatest": 0.33}, "Cu": -0.48, "Ga": -0.45, "Al": -0.73}]}, "structure": {"cell": {"a": 5.308, "c": 10.49}, "sites": [["Cu", "2a", 0, 0, 0], ["Cu", "2c", 0, 0.5, 0.25], ["Ga", "2b", 0, 0, 0.5], ["Al", "2d", 0, 0.5, 0.75], ["S", "8g", 0.2466, 0.2521, 0.626]], "relaxed_in": "r²SCAN", "starting_structure": "a calculated one from the Materials Project", "slab": {"atoms": 72, "thickness_A": 16.8, "surface_cell": {"a": 5.31, "b": 14.92, "gamma": 90.0}}}, "ground_state": {"method": "r²SCAN", "program": "dft", "energy_above_hull_meV_per_atom": 1, "magnetic_order": "none"}, "run_times": {"this_property": ["The learned potential PET-OMat, first guess at the structure, which DFT may not use (8 atoms): 7 s on 4 vCPUs (AMD EPYC).", "The learned potential PET-OMat, screening and relaxations of candidate slabs, 3 runs (at most 128 atoms): from 32 s (1 face) to 3.8 min (14 faces) on 16 vCPUs (AMD EPYC), summing to 5.2 min.", "r²SCAN single point, 15 runs: from 11 s (48 atoms, 3 k-points, cell with vacuum) to 3.1 min (72 atoms, 44 k-points, cell with vacuum) on 16 vCPUs (AMD EPYC), summing to 9.2 min.", "r²SCAN single point, 6 runs: from 11 s (8 atoms, 112 k-points) to 19 s (24 atoms, 6 k-points, cell with vacuum) on 4 vCPUs (AMD EPYC), summing to 91 s.", "r²SCAN relaxation in a fixed cell, 8 runs (cell with vacuum): from 17 s (24 atoms, 12 k-points, 5 steps) to 77 s (72 atoms, 8 k-points, 7 steps) on 16 vCPUs (AMD EPYC), summing to 4.4 min.", "r²SCAN single point with band energies, 4 runs (cell with vacuum): from 47 s (40 atoms, 16 k-points, bands at 29 k-points) to 3.2 min (72 atoms, 8 k-points, bands at 22 k-points) on 16 vCPUs (AMD EPYC), summing to 5.8 min.", "r²SCAN single point with band energies, 2 runs (8 atoms, bands at 1 k-point): 7 s (75 k-points) and 7 s (4×4×4 k-mesh) on 4 vCPUs (AMD EPYC).", "HSE06 single point with band energies (8 atoms, 75 k-points, bands at 1 k-point): 16 s on 16 vCPUs (AMD EPYC).", "HSE06 single point, 4 runs (cell with vacuum): from 2.8 min (24 atoms, 4 k-points) to 6.4 min (48 atoms, 3 k-points) on 16 vCPUs (AMD EPYC), summing to 16 min.", "Together these used 11 vCPU-hours.", "These runs were for 4 cuts of its faces together."]}}